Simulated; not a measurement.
{"material": "amorphous SiO₂/largely crystalline HfO₂ with an oxide layer of 75% Sc and 25% Bi", "family": "dipole layers between amorphous silica and largely crystalline hafnia", "design": {"dopant": "Bi", "codopant": "Sc", "share": 75}, "added_cations_1e14_per_cm2": {"Bi": 1.81, "Sc": 5.44}, "method": "Learned potentials made this structure. NEP89 quenched the two films, and PET-MAD relaxed them, and then, with every mass set to 25 u, melted the middle of the stack at 5000 K, held it at 3200 K for 4.5 ps, cooled it to 1400 K in 9 ps and then to 100 K, and relaxed it. r²SCAN at 500 eV (PAW, Γ point, dipole correction) then relaxed it for up to 12 steps, towards 0.12 eV/Å. Atoms tagged 0 stayed where the potentials put them, and those tagged 2 moved as one body. The undoped stacks' and crystalline oxides' values were calculated beforehand in the DFT code, with the same PAW files. A threshold shift is the vacuum step of a blank, which is the same stack with a layer of HfO₂, less this stack's.", "check_against_measurements": "This method missed its check: for six elements, differences between mean shifts were 0.32 V off, where 0.25 was allowed and predicting no change gives 0.44. That supports a large change's direction, and not its size. The other quantities are unchecked. No measured shift was compared for Bi. Measured with Sc alone, in other stacks: −0.05 V for a whole film of its oxide, with fixed charge taken out (Adachi et al., ECS Transactions 11(4), 157, 2007).", "limits": "There is no silicon channel, gate metal or fixed charge, and the layer was put at the interface by hand. The potentials have no explicit long-range electrostatics. PET-MAD's energies favour large dipoles more than r²SCAN's do, so it probably exaggerates differences between layers. The slab's free faces can set its gap. The melt's height is fixed by an assumed volume for each oxide, which the added thickness mostly repeats.", "note": "This is one small glass. Its step scatters from glass to glass by 0.6 to 1.2 V, depending on the layer, so only the mean of many is a prediction. A state's shares are as the DFT code divides it among the atoms, and another division would give other shares.", "zero_of_the_shifts": "The blank only adds HfO₂ to HfO₂, which should shift nothing, yet its vacuum step lies 0.26 ± 0.05 V from that of the stack with no layer, for an unknown cause. So the zero of these shifts is unsure by about that much, and those from the blank were mostly more negative than the measured ones.", "threshold_shift_of_all_cells_V": {"mean": -0.292, "standard_error": 0.066, "cells": 126, "mean_from_the_stack_with_no_layer": -0.022}, "r2SCAN": {"vacuum_step_hafnia_less_silica_eV": -0.785, "slab_gap_eV": 4.16, "highest_filled_state_shares": {"O": 0.95, "Si": 0.0, "Hf": 0.05, "Sc": 0.0, "Bi": 0.0}, "lowest_empty_state_shares": {"O": 0.4, "Si": 0.04, "Hf": 0.06, "Sc": 0.33, "Bi": 0.18}, "threshold_shift_V": -1.04, "largest_force_left_eV_per_angstrom": 0.096, "dopants": {"Bi": {"effective_coordination_number": 3.2, "oxygen_bond_angstrom": 2.141, "share_of_its_oxygens_on_Si": 0.0, "share_of_its_oxygens_on_Hf": 0.43}, "Sc": {"effective_coordination_number": 4.55, "oxygen_bond_angstrom": 2.061, "share_of_its_oxygens_on_Si": 0.25, "share_of_its_oxygens_on_Hf": 0.6}}, "Si_O_Si_bridges": 45, "oxygens_on_one_Si": 6, "O_O_bonds": 0}, "structure_from_the_learned_potentials": {"cell_angstrom": [10.5, 10.5, 29.0], "elements": "O Si O O O O O O Si Si O O O Si O O O Si O O Si O O O Si Si O Si Si Si Si O O O O O O Si Si O Si O Si O O O O O Si Si O O O Si O O O Si O O Si O Si O O Si Si O O O O O Hf O O O Hf O O O O O O O O O Hf O Hf O O O O O O O Hf O O O O O Hf O Hf O O O Hf O Hf Hf Hf O O O Hf O Hf Hf O O O Hf Hf O Hf O Hf O O Hf O O O Hf O Hf Hf Hf O Hf O O O O Sc Sc Sc Sc Bi O O O Sc O O O O O Bi O Sc O", "tags": "11000011000111110101000110110001100010001001010111000100100101010110100021211122221122221212212211122111121222221212111121122122212211111212211111111111111111111111", "positions_angstrom": [[10.048, 7.97, 9.922], [0.702, 1.368, 9.365], [7.84, 9.416, 5.728], [8.157, 5.403, 7.517], [1.144, 0.239, 5.974], [3.814, 4.537, 5.715], [6.84, 8.806, 10.436], [6.909, 0.867, 9.709], [5.002, 1.686, 6.25], [2.759, 5.348, 6.677], [5.724, 2.92, 5.504], [4.263, 1.452, 12.171], [4.62, 10.19, 10.104], [4.28, 10.341, 11.683], [0.982, 5.498, 10.284], [6.316, 6.768, 12.108], [7.448, 3.324, 9.025], [10.092, 6.377, 10.398], [1.737, 1.59, 8.096], [1.43, 0.961, 13.406], [8.158, 5.497, 5.889], [0.932, 2.723, 5.776], [3.029, 6.828, 6.096], [9.041, 5.279, 9.809], [10.412, 7.938, 12.757], [9.995, 9.21, 8.78], [0.021, 9.505, 12.326], [1.254, 3.993, 10.964], [6.322, 9.556, 6.294], [4.019, 7.942, 6.712], [8.679, 4.283, 8.567], [5.178, 5.659, 10.089], [7.782, 8.767, 13.029], [1.177, 5.092, 6.576], [6.14, 9.698, 7.911], [0.122, 8.522, 5.731], [0.78, 4.145, 12.478], [4.744, 5.787, 8.574], [5.435, 4.437, 5.958], [9.903, 0.354, 8.829], [5.101, 5.739, 11.715], [5.652, 0.36, 5.633], [0.051, 3.935, 6.354], [5.105, 4.153, 12.24], [9.838, 3.474, 7.749], [5.131, 2.776, 10.093], [8.956, 8.503, 7.767], [1.335, 0.51, 10.606], [1.335, 10.482, 12.145], [6.267, 2.241, 9.117], [4.578, 7.365, 8.148], [5.369, 8.294, 5.88], [9.338, 4.465, 5.4], [6.606, 8.387, 12.027], [8.583, 6.984, 5.489], [2.973, 9.179, 6.621], [0.44, 2.826, 10.08], [1.333, 9.26, 6.578], [5.412, 1.902, 7.795], [2.819, 3.488, 11.006], [9.041, 8.372, 6.145], [5.305, 9.341, 12.463], [1.845, 1.586, 6.477], [9.657, 6.671, 11.98], [5.596, 4.886, 7.521], [4.289, 2.97, 11.424], [6.144, 9.945, 9.502], [3.397, 1.702, 6.067], [1.412, 7.397, 12.671], [3.217, 5.222, 8.26], [0.969, 8.95, 8.135], [6.674, 5.241, 5.26], [6.444, 7.798, 23.314], [1.553, 8.059, 17.848], [10.4, 6.06, 23.687], [6.839, 4.743, 18.676], [2.661, 9.585, 18.526], [1.431, 0.576, 17.962], [2.342, 9.556, 23.734], [5.147, 9.547, 23.684], [2.661, 4.3, 21.91], [10.442, 4.311, 21.724], [3.969, 9.504, 20.113], [9.318, 2.512, 20.079], [2.343, 6.05, 23.728], [7.917, 0.801, 21.923], [6.443, 0.799, 23.31], [7.589, 9.552, 23.74], [0.138, 4.379, 19.647], [10.448, 0.803, 21.727], [4.34, 8.403, 17.81], [10.393, 2.563, 23.678], [2.667, 0.801, 21.919], [4.405, 6.078, 20.004], [5.198, 7.793, 21.726], [7.92, 7.806, 21.93], [3.086, 7.431, 13.825], [1.851, 6.442, 15.036], [9.282, 0.871, 17.931], [5.19, 4.297, 21.718], [2.337, 2.555, 23.729], [9.962, 7.647, 14.314], [7.911, 9.467, 18.447], [2.75, 9.12, 15.243], [2.858, 2.32, 17.951], [10.45, 7.817, 21.734], [4.096, 3.834, 17.858], [7.914, 4.307, 21.917], [3.781, 6.05, 22.201], [7.584, 2.552, 23.729], [9.032, 6.056, 22.214], [1.193, 4.304, 23.307], [5.022, 8.886, 15.996], [5.196, 0.794, 21.723], [8.331, 0.708, 14.924], [5.146, 6.043, 23.679], [5.25, 7.881, 19.618], [4.039, 0.669, 18.069], [5.113, 4.178, 19.518], [0.247, 7.708, 19.556], [5.142, 2.551, 23.676], [4.871, 7.429, 14.787], [7.819, 6.123, 16.181], [1.199, 7.806, 23.317], [1.194, 0.804, 23.312], [6.494, 9.612, 19.88], [3.783, 9.551, 22.206], [7.589, 6.048, 23.738], [9.027, 2.556, 22.204], [9.233, 6.136, 20.061], [10.399, 9.564, 23.698], [3.777, 2.551, 22.2], [3.919, 2.434, 20.058], [9.412, 4.334, 18.065], [1.257, 9.526, 19.967], [8.232, 6.067, 18.103], [2.486, 2.014, 15.983], [6.439, 4.3, 23.306], [0.091, 0.829, 19.545], [9.036, 9.556, 22.218], [2.668, 7.803, 21.922], [5.404, 0.852, 19.616], [7.038, 9.26, 16.291], [1.251, 5.987, 19.542], [9.617, 4.381, 14.795], [6.919, 7.578, 18.59], [7.928, 2.807, 18.471], [0.379, 5.449, 13.841], [2.978, 0.699, 14.707], [6.706, 1.052, 16.017], [7.585, 4.508, 14.958], [9.227, 9.664, 19.991], [7.383, 2.922, 16.414], [10.327, 9.736, 15.754], [0.944, 8.091, 15.992], [9.41, 7.88, 17.968], [3.773, 6.358, 12.324], [6.792, 0.753, 18.003], [6.443, 2.548, 19.797], [1.256, 2.76, 19.164], [10.185, 1.301, 15.954], [4.963, 0.286, 15.23], [8.502, 9.167, 14.825], [2.847, 9.724, 12.213]]}, "structure_after_r2SCAN": {"cell_angstrom": [10.5, 10.5, 29.0], "elements": "O Si O O O O O O Si Si O O O Si O O O Si O O Si O O O Si Si O Si Si Si Si O O O O O O Si Si O Si O Si O O O O O Si Si O O O Si O O O Si O O Si O Si O O Si Si O O O O O Hf O O O Hf O O O O O O O O O Hf O Hf O O O O O O O Hf O O O O O Hf O Hf O O O Hf O Hf Hf Hf O O O Hf O Hf Hf O O O Hf Hf O Hf O Hf O O Hf O O O Hf O Hf Hf Hf O Hf O O O O Sc Sc Sc Sc Bi O O O Sc O O O O O Bi O Sc O", "tags": "11000011000111110101000110110001100010001001010111000100100101010110100021211122221122221212212211122111121222221212111121122122212211111212211111111111111111111111", "positions_angstrom": [[10.034, 7.975, 9.915], [0.692, 1.372, 9.345], [7.84, 9.416, 5.728], [8.157, 5.403, 7.517], [1.144, 0.239, 5.974], [3.814, 4.537, 5.715], [6.79, 8.799, 10.414], [6.884, 0.868, 9.718], [5.002, 1.686, 6.25], [2.759, 5.348, 6.677], [5.724, 2.92, 5.504], [4.163, 1.499, 12.109], [4.575, 10.213, 10.079], [4.233, 10.39, 11.657], [0.932, 5.504, 10.288], [6.23, 6.819, 12.141], [7.448, 3.324, 9.025], [10.046, 6.386, 10.405], [1.737, 1.59, 8.096], [1.32, 1.1, 13.171], [8.158, 5.497, 5.889], [0.932, 2.723, 5.776], [3.029, 6.828, 6.096], [9.015, 5.272, 9.809], [10.211, 8.024, 12.681], [9.995, 9.21, 8.78], [-0.068, 9.576, 12.208], [1.21, 4.002, 10.964], [6.322, 9.556, 6.294], [4.019, 7.942, 6.712], [8.679, 4.283, 8.567], [5.205, 5.669, 10.08], [7.807, 8.777, 12.954], [1.177, 5.092, 6.576], [6.14, 9.698, 7.911], [0.122, 8.522, 5.731], [0.788, 4.169, 12.488], [4.744, 5.787, 8.574], [5.435, 4.437, 5.958], [9.903, 0.354, 8.829], [5.023, 5.802, 11.691], [5.652, 0.36, 5.633], [0.051, 3.935, 6.354], [4.981, 4.222, 12.239], [9.838, 3.474, 7.749], [5.152, 2.816, 10.104], [8.956, 8.503, 7.767], [1.398, 0.467, 10.494], [1.273, 10.496, 12.036], [6.264, 2.247, 9.119], [4.578, 7.365, 8.148], [5.369, 8.294, 5.88], [9.338, 4.465, 5.4], [6.573, 8.428, 12.014], [8.583, 6.984, 5.489], [2.973, 9.179, 6.621], [0.405, 2.805, 10.097], [1.333, 9.26, 6.578], [5.412, 1.902, 7.795], [2.781, 3.523, 10.912], [9.041, 8.372, 6.145], [5.3, 9.435, 12.434], [1.845, 1.586, 6.477], [9.505, 6.693, 11.946], [5.596, 4.886, 7.521], [4.233, 3.021, 11.378], [6.106, 9.955, 9.498], [3.397, 1.702, 6.067], [1.223, 7.457, 12.557], [3.217, 5.222, 8.26], [0.969, 8.95, 8.135], [6.674, 5.241, 5.26], [5.833, 8.286, 23.056], [1.035, 8.503, 17.65], [9.789, 6.547, 23.429], [6.229, 5.201, 18.275], [2.098, 10.083, 18.286], [0.871, 1.079, 17.699], [1.731, 10.044, 23.476], [4.536, 10.035, 23.426], [2.05, 4.788, 21.652], [9.83, 4.799, 21.466], [3.375, 9.991, 19.865], [8.713, 2.972, 19.794], [1.732, 6.538, 23.47], [7.306, 1.289, 21.665], [5.832, 1.287, 23.052], [6.978, 10.04, 23.482], [-0.455, 4.86, 19.397], [9.836, 1.29, 21.469], [3.783, 8.882, 17.584], [9.782, 3.051, 23.42], [2.056, 1.288, 21.661], [3.825, 6.562, 19.756], [4.586, 8.28, 21.467], [7.308, 8.293, 21.671], [2.999, 7.703, 13.58], [1.873, 6.711, 14.887], [8.758, 1.198, 17.634], [4.579, 4.785, 21.46], [1.726, 3.043, 23.471], [9.869, 7.778, 14.264], [7.344, 9.934, 18.256], [2.546, 9.452, 15.037], [2.308, 2.83, 17.741], [9.838, 8.304, 21.476], [3.462, 4.396, 17.617], [7.302, 4.794, 21.659], [3.17, 6.538, 21.943], [6.973, 3.04, 23.471], [8.42, 6.543, 21.955], [0.582, 4.792, 23.049], [4.65, 9.269, 15.838], [4.585, 1.282, 21.464], [8.053, 0.808, 14.704], [4.535, 6.531, 23.421], [4.663, 8.366, 19.382], [3.477, 1.158, 17.83], [4.532, 4.686, 19.241], [-0.334, 8.206, 19.315], [4.531, 3.038, 23.418], [4.69, 7.784, 14.649], [7.562, 6.654, 15.871], [0.588, 8.293, 23.059], [0.582, 1.292, 23.054], [5.899, 10.09, 19.648], [3.171, 10.039, 21.948], [6.978, 6.536, 23.48], [8.416, 3.044, 21.946], [8.624, 6.613, 19.796], [9.788, 10.051, 23.44], [3.166, 3.039, 21.941], [3.335, 2.929, 19.778], [8.825, 4.822, 17.82], [0.676, 10.034, 19.707], [7.661, 6.553, 17.859], [2.065, 2.46, 15.745], [5.828, 4.788, 23.048], [-0.499, 1.311, 19.294], [8.424, 10.044, 21.96], [2.056, 8.291, 21.664], [4.848, 1.348, 19.359], [6.662, 9.652, 16.161], [0.649, 6.471, 19.318], [9.549, 4.726, 14.764], [6.312, 8.021, 18.349], [7.346, 3.298, 18.178], [0.449, 5.596, 13.79], [2.722, 1.105, 14.594], [6.45, 1.375, 15.736], [7.519, 4.941, 14.7], [8.65, 10.154, 19.786], [7.097, 3.284, 16.052], [10.134, 9.978, 15.514], [0.857, 8.375, 15.716], [8.809, 8.392, 17.776], [3.675, 6.483, 12.183], [6.253, 1.248, 17.763], [5.86, 3.062, 19.525], [0.664, 3.245, 18.916], [9.849, 1.54, 15.737], [4.67, 0.664, 15.036], [8.291, 9.25, 14.869], [2.8, 9.707, 12.176]]}, "run_times": ["melt and quench of 2 cells with the learned potential PET-MAD, 64 runs (164 atoms): 3,296 to 5,388 s each on 4 vCPUs (AMD EPYC).", "r²SCAN relaxation, 126 runs (164 atoms): 92 to 1,962 s each on 16 vCPUs (AMD EPYC, Intel Xeon).", "HSE06 single point, 4 runs (164 atoms): 405 to 858 s each on 16 vCPUs (AMD EPYC, Intel Xeon)."]}